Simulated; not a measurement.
{"series": "XPS shifts: perfect cells of amorphous In–Ga–Zn oxide (In:Ga:Zn = 3:2:1)", "what_changes": "the cell, or the atom", "about": "These values are gathered from the members' own records, and the series may have further members that aren't given here. A pair of members is compared in the methods that have both. The methods disagree on it if two put it in opposite orders, each by more than any stated margin, and it's otherwise too close to tell if one is within that margin. Signs are counted likewise. A percentage is null where the mean size is within the margin. Agreement between methods doesn't show that they're right.", "quantities": [{"quantity": "the binding energy of O 1s less In 3d's, less the same in crystalline In₂O₃, in eV", "methods_and_checks": ["Plane-wave PAW DFT in VASP 6.6.1, with the potentials In_d, Ga_d_GW, Zn, O and H, at 450 eV, in a periodic amorphous cell of about 72 metal atoms, made self-consistent at the one k-point (¼, ¼, ¼). Each run begins with a rough one in PBEsol, which in a charged cell gives a BRMIX warning, as it starts from neutral atoms. Every run is a single point at a structure that r²SCAN relaxed in our DFT code, in a cell that a learned potential had quenched. r²SCAN and LAK are meta-GGAs, and HSE06 is a screened hybrid. A shift is a core electron's binding energy, as XPS sees it, less its element's mean in the perfect cell. An initial-state shift has no hole, and is that of the depth of r²SCAN's 1s level, for the metals too. A shift with the hole comes from the cost in total energy of taking an electron from one atom's O 1s, In 3d, Ga 2p or Zn 2p shell and out of the cell, while the valence electrons relax, without spin, and the atoms and the other core electrons are held. That cost less the 1s level's depth is set against its mean over eight O, or two atoms of that metal, drawn at random from the perfect cell, and the difference is added to the initial-state shift. So a cell's drawn atoms of one element have the same mean shift in every method, and the methods' agreement on the metals is partly by construction. The crystals were relaxed in r²SCAN in VASP, and then run likewise. In, Ga and Zn count as bonded to O within 2.65, 2.35 and 2.5 Å, and to H within 2.45, 2.2 and 2.25, and H to O within 1.3. An initial-state shift can have the wrong sign beside a defect: in our first 450 or so defects, r²SCAN's hole added 0.4 to 1.0 eV at a hydroxyl, and took 0.3 to 1.0 eV from a metal with trapped electrons, 0.2 ± 0.1 from a hydride's metal and 0.1 ± 0.2 from an O beside a vacancy. Beside a charged defect that was alone, with no free carriers, the shifts would be roughly 0.2 eV higher for each positive charge and lower for each negative one, which can be 100% of them, and that isn't added. The few drawn atoms leave the zero of the shifts with a hole unsure by about 0.04 eV, or 8% of a shift of 0.5 eV. In five defects' cells, a cutoff of 600 eV or four k-points moved r²SCAN's shifts by at most 0.01 eV, or 2% of their mean size. Between gases, such shifts were within about 5% of those of PySCF with all electrons, though each metal had only two or three gases. No larger cell was tried, and no second code has repeated a film. Against hydroxyls' measured O 1s shifts in eight crystalline hydroxides and oxyhydroxides, r²SCAN's were 14% (0.16 eV) off on average, mostly too small, which passes our bar of 25%. LAK's and HSE06's were 12% off. In amorphous InGaZnO₄, ZnGa₂O₄ and ZnAl₂O₄, seven separations of O 1s from a metal's line, less the same in that metal's own oxide, were 92% (0.23 eV) off in r²SCAN, which misses that bar, though the sources themselves scatter by 0.1 to 0.3 eV. The shifts of metal–metal bonds in GaSe and InSe had the right sign and were 33% too small, but are too few for a test. No shift at a vacancy or a hydride was checked."], "members": [{"member": "cell 1", "r²SCAN": 0.12, "LAK": 0.13, "HSE06": 0.07}, {"member": "cell 2", "r²SCAN": 0.01, "LAK": 0.01, "HSE06": -0.04}, {"member": "cell 3", "r²SCAN": 0.11, "LAK": 0.1, "HSE06": 0.1}, {"member": "cell 4", "r²SCAN": 0.11, "LAK": 0.1, "HSE06": 0.09}, {"member": "cell 5", "r²SCAN": 0.09, "LAK": 0.1, "HSE06": 0.07}, {"member": "cell 6", "r²SCAN": 0.08, "LAK": 0.08, "HSE06": 0.06}, {"member": "cell 7", "r²SCAN": 0.01, "LAK": 0.0, "HSE06": -0.02}, {"member": "cell 8", "r²SCAN": 0.18, "LAK": 0.18, "HSE06": 0.17}], "agreement": {"margin": 0.05, "all methods": {"on_each_member's_sign": {"agree": 6, "disagree": 0, "too_close_to_tell": 2}, "on_each_pair's_order": {"agree": 16, "disagree": 0, "too_close_to_tell": 12}}, "LAK against r²SCAN": {"on_each_member's_sign": {"agree": 6, "disagree": 0, "too_close_to_tell": 2}, "on_each_pair's_order": {"agree": 16, "disagree": 0, "too_close_to_tell": 12}, "mean_difference": -0.00125, "mean_absolute_difference_as_percent_of_the_mean_size": 7.0, "mean_absolute_difference_in_changes_between_members_as_percent_of_their_mean_size": 14.6}, "HSE06 against r²SCAN": {"on_each_member's_sign": {"agree": 6, "disagree": 0, "too_close_to_tell": 2}, "on_each_pair's_order": {"agree": 17, "disagree": 0, "too_close_to_tell": 11}, "mean_difference": -0.0262, "mean_absolute_difference_as_percent_of_the_mean_size": 29.6, "mean_absolute_difference_in_changes_between_members_as_percent_of_their_mean_size": 27.6}}}, {"quantity": "the binding energy of O 1s less Ga 2p's, less the same in crystalline β-Ga₂O₃, in eV", "methods_and_checks": ["Plane-wave PAW DFT in VASP 6.6.1, with the potentials In_d, Ga_d_GW, Zn, O and H, at 450 eV, in a periodic amorphous cell of about 72 metal atoms, made self-consistent at the one k-point (¼, ¼, ¼). Each run begins with a rough one in PBEsol, which in a charged cell gives a BRMIX warning, as it starts from neutral atoms. Every run is a single point at a structure that r²SCAN relaxed in our DFT code, in a cell that a learned potential had quenched. r²SCAN and LAK are meta-GGAs, and HSE06 is a screened hybrid. A shift is a core electron's binding energy, as XPS sees it, less its element's mean in the perfect cell. An initial-state shift has no hole, and is that of the depth of r²SCAN's 1s level, for the metals too. A shift with the hole comes from the cost in total energy of taking an electron from one atom's O 1s, In 3d, Ga 2p or Zn 2p shell and out of the cell, while the valence electrons relax, without spin, and the atoms and the other core electrons are held. That cost less the 1s level's depth is set against its mean over eight O, or two atoms of that metal, drawn at random from the perfect cell, and the difference is added to the initial-state shift. So a cell's drawn atoms of one element have the same mean shift in every method, and the methods' agreement on the metals is partly by construction. The crystals were relaxed in r²SCAN in VASP, and then run likewise. In, Ga and Zn count as bonded to O within 2.65, 2.35 and 2.5 Å, and to H within 2.45, 2.2 and 2.25, and H to O within 1.3. An initial-state shift can have the wrong sign beside a defect: in our first 450 or so defects, r²SCAN's hole added 0.4 to 1.0 eV at a hydroxyl, and took 0.3 to 1.0 eV from a metal with trapped electrons, 0.2 ± 0.1 from a hydride's metal and 0.1 ± 0.2 from an O beside a vacancy. Beside a charged defect that was alone, with no free carriers, the shifts would be roughly 0.2 eV higher for each positive charge and lower for each negative one, which can be 100% of them, and that isn't added. The few drawn atoms leave the zero of the shifts with a hole unsure by about 0.04 eV, or 8% of a shift of 0.5 eV. In five defects' cells, a cutoff of 600 eV or four k-points moved r²SCAN's shifts by at most 0.01 eV, or 2% of their mean size. Between gases, such shifts were within about 5% of those of PySCF with all electrons, though each metal had only two or three gases. No larger cell was tried, and no second code has repeated a film. Against hydroxyls' measured O 1s shifts in eight crystalline hydroxides and oxyhydroxides, r²SCAN's were 14% (0.16 eV) off on average, mostly too small, which passes our bar of 25%. LAK's and HSE06's were 12% off. In amorphous InGaZnO₄, ZnGa₂O₄ and ZnAl₂O₄, seven separations of O 1s from a metal's line, less the same in that metal's own oxide, were 92% (0.23 eV) off in r²SCAN, which misses that bar, though the sources themselves scatter by 0.1 to 0.3 eV. The shifts of metal–metal bonds in GaSe and InSe had the right sign and were 33% too small, but are too few for a test. No shift at a vacancy or a hydride was checked."], "members": [{"member": "cell 1", "r²SCAN": -0.42, "LAK": -0.39, "HSE06": -0.41}, {"member": "cell 2", "r²SCAN": -0.33, "LAK": -0.31, "HSE06": -0.37}, {"member": "cell 3", "r²SCAN": -0.37, "LAK": -0.35, "HSE06": -0.38}, {"member": "cell 4", "r²SCAN": -0.41, "LAK": -0.39, "HSE06": -0.41}, {"member": "cell 5", "r²SCAN": -0.33, "LAK": -0.32, "HSE06": -0.33}, {"member": "cell 6", "r²SCAN": -0.41, "LAK": -0.39, "HSE06": -0.4}, {"member": "cell 7", "r²SCAN": -0.34, "LAK": -0.32, "HSE06": -0.35}, {"member": "cell 8", "r²SCAN": -0.28, "LAK": -0.26, "HSE06": -0.26}], "agreement": {"margin": 0.05, "all methods": {"on_each_member's_sign": {"agree": 8, "disagree": 0}, "on_each_pair's_order": {"agree": 10, "disagree": 0, "too_close_to_tell": 18}}, "LAK against r²SCAN": {"on_each_member's_sign": {"agree": 8, "disagree": 0}, "on_each_pair's_order": {"agree": 14, "disagree": 0, "too_close_to_tell": 14}, "mean_difference": 0.02, "mean_absolute_difference_as_percent_of_the_mean_size": 5.5, "mean_absolute_difference_in_changes_between_members_as_percent_of_their_mean_size": 8.5}, "HSE06 against r²SCAN": {"on_each_member's_sign": {"agree": 8, "disagree": 0}, "on_each_pair's_order": {"agree": 10, "disagree": 0, "too_close_to_tell": 18}, "mean_difference": -0.0025, "mean_absolute_difference_as_percent_of_the_mean_size": 3.5, "mean_absolute_difference_in_changes_between_members_as_percent_of_their_mean_size": 35.2}}}, {"quantity": "the binding energy of O 1s less Zn 2p's, less the same in crystalline ZnO, in eV", "methods_and_checks": ["Plane-wave PAW DFT in VASP 6.6.1, with the potentials In_d, Ga_d_GW, Zn, O and H, at 450 eV, in a periodic amorphous cell of about 72 metal atoms, made self-consistent at the one k-point (¼, ¼, ¼). Each run begins with a rough one in PBEsol, which in a charged cell gives a BRMIX warning, as it starts from neutral atoms. Every run is a single point at a structure that r²SCAN relaxed in our DFT code, in a cell that a learned potential had quenched. r²SCAN and LAK are meta-GGAs, and HSE06 is a screened hybrid. A shift is a core electron's binding energy, as XPS sees it, less its element's mean in the perfect cell. An initial-state shift has no hole, and is that of the depth of r²SCAN's 1s level, for the metals too. A shift with the hole comes from the cost in total energy of taking an electron from one atom's O 1s, In 3d, Ga 2p or Zn 2p shell and out of the cell, while the valence electrons relax, without spin, and the atoms and the other core electrons are held. That cost less the 1s level's depth is set against its mean over eight O, or two atoms of that metal, drawn at random from the perfect cell, and the difference is added to the initial-state shift. So a cell's drawn atoms of one element have the same mean shift in every method, and the methods' agreement on the metals is partly by construction. The crystals were relaxed in r²SCAN in VASP, and then run likewise. In, Ga and Zn count as bonded to O within 2.65, 2.35 and 2.5 Å, and to H within 2.45, 2.2 and 2.25, and H to O within 1.3. An initial-state shift can have the wrong sign beside a defect: in our first 450 or so defects, r²SCAN's hole added 0.4 to 1.0 eV at a hydroxyl, and took 0.3 to 1.0 eV from a metal with trapped electrons, 0.2 ± 0.1 from a hydride's metal and 0.1 ± 0.2 from an O beside a vacancy. Beside a charged defect that was alone, with no free carriers, the shifts would be roughly 0.2 eV higher for each positive charge and lower for each negative one, which can be 100% of them, and that isn't added. The few drawn atoms leave the zero of the shifts with a hole unsure by about 0.04 eV, or 8% of a shift of 0.5 eV. In five defects' cells, a cutoff of 600 eV or four k-points moved r²SCAN's shifts by at most 0.01 eV, or 2% of their mean size. Between gases, such shifts were within about 5% of those of PySCF with all electrons, though each metal had only two or three gases. No larger cell was tried, and no second code has repeated a film. Against hydroxyls' measured O 1s shifts in eight crystalline hydroxides and oxyhydroxides, r²SCAN's were 14% (0.16 eV) off on average, mostly too small, which passes our bar of 25%. LAK's and HSE06's were 12% off. In amorphous InGaZnO₄, ZnGa₂O₄ and ZnAl₂O₄, seven separations of O 1s from a metal's line, less the same in that metal's own oxide, were 92% (0.23 eV) off in r²SCAN, which misses that bar, though the sources themselves scatter by 0.1 to 0.3 eV. The shifts of metal–metal bonds in GaSe and InSe had the right sign and were 33% too small, but are too few for a test. No shift at a vacancy or a hydride was checked."], "members": [{"member": "cell 1", "r²SCAN": -0.37, "LAK": -0.35, "HSE06": -0.32}, {"member": "cell 2", "r²SCAN": -0.39, "LAK": -0.36, "HSE06": -0.37}, {"member": "cell 3", "r²SCAN": -0.31, "LAK": -0.28, "HSE06": -0.28}, {"member": "cell 4", "r²SCAN": -0.38, "LAK": -0.39, "HSE06": -0.34}, {"member": "cell 5", "r²SCAN": -0.35, "LAK": -0.36, "HSE06": -0.29}, {"member": "cell 6", "r²SCAN": -0.42, "LAK": -0.41, "HSE06": -0.38}, {"member": "cell 7", "r²SCAN": -0.25, "LAK": -0.22, "HSE06": -0.21}, {"member": "cell 8", "r²SCAN": -0.28, "LAK": -0.26, "HSE06": -0.22}], "agreement": {"margin": 0.05, "all methods": {"on_each_member's_sign": {"agree": 8, "disagree": 0}, "on_each_pair's_order": {"agree": 14, "disagree": 0, "too_close_to_tell": 14}}, "LAK against r²SCAN": {"on_each_member's_sign": {"agree": 8, "disagree": 0}, "on_each_pair's_order": {"agree": 15, "disagree": 0, "too_close_to_tell": 13}, "mean_difference": 0.015, "mean_absolute_difference_as_percent_of_the_mean_size": 5.8, "mean_absolute_difference_in_changes_between_members_as_percent_of_their_mean_size": 27.4}, "HSE06 against r²SCAN": {"on_each_member's_sign": {"agree": 8, "disagree": 0}, "on_each_pair's_order": {"agree": 15, "disagree": 0, "too_close_to_tell": 13}, "mean_difference": 0.0425, "mean_absolute_difference_as_percent_of_the_mean_size": 12.4, "mean_absolute_difference_in_changes_between_members_as_percent_of_their_mean_size": 23.4}}}, {"quantity": "the Ga 2p shift of an atom drawn at random, with the hole, in eV", "methods_and_checks": ["Plane-wave PAW DFT in VASP 6.6.1, with the potentials In_d, Ga_d_GW, Zn, O and H, at 450 eV, in a periodic amorphous cell of about 72 metal atoms, made self-consistent at the one k-point (¼, ¼, ¼). Each run begins with a rough one in PBEsol, which in a charged cell gives a BRMIX warning, as it starts from neutral atoms. Every run is a single point at a structure that r²SCAN relaxed in our DFT code, in a cell that a learned potential had quenched. r²SCAN and LAK are meta-GGAs, and HSE06 is a screened hybrid. A shift is a core electron's binding energy, as XPS sees it, less its element's mean in the perfect cell. An initial-state shift has no hole, and is that of the depth of r²SCAN's 1s level, for the metals too. A shift with the hole comes from the cost in total energy of taking an electron from one atom's O 1s, In 3d, Ga 2p or Zn 2p shell and out of the cell, while the valence electrons relax, without spin, and the atoms and the other core electrons are held. That cost less the 1s level's depth is set against its mean over eight O, or two atoms of that metal, drawn at random from the perfect cell, and the difference is added to the initial-state shift. So a cell's drawn atoms of one element have the same mean shift in every method, and the methods' agreement on the metals is partly by construction. The crystals were relaxed in r²SCAN in VASP, and then run likewise. In, Ga and Zn count as bonded to O within 2.65, 2.35 and 2.5 Å, and to H within 2.45, 2.2 and 2.25, and H to O within 1.3. An initial-state shift can have the wrong sign beside a defect: in our first 450 or so defects, r²SCAN's hole added 0.4 to 1.0 eV at a hydroxyl, and took 0.3 to 1.0 eV from a metal with trapped electrons, 0.2 ± 0.1 from a hydride's metal and 0.1 ± 0.2 from an O beside a vacancy. Beside a charged defect that was alone, with no free carriers, the shifts would be roughly 0.2 eV higher for each positive charge and lower for each negative one, which can be 100% of them, and that isn't added. The few drawn atoms leave the zero of the shifts with a hole unsure by about 0.04 eV, or 8% of a shift of 0.5 eV. In five defects' cells, a cutoff of 600 eV or four k-points moved r²SCAN's shifts by at most 0.01 eV, or 2% of their mean size. Between gases, such shifts were within about 5% of those of PySCF with all electrons, though each metal had only two or three gases. No larger cell was tried, and no second code has repeated a film. Against hydroxyls' measured O 1s shifts in eight crystalline hydroxides and oxyhydroxides, r²SCAN's were 14% (0.16 eV) off on average, mostly too small, which passes our bar of 25%. LAK's and HSE06's were 12% off. In amorphous InGaZnO₄, ZnGa₂O₄ and ZnAl₂O₄, seven separations of O 1s from a metal's line, less the same in that metal's own oxide, were 92% (0.23 eV) off in r²SCAN, which misses that bar, though the sources themselves scatter by 0.1 to 0.3 eV. The shifts of metal–metal bonds in GaSe and InSe had the right sign and were 33% too small, but are too few for a test. No shift at a vacancy or a hydride was checked."], "members": [{"member": "cell 1, Ga 46 (4 O)", "r²SCAN": 0.05, "LAK": 0.06, "HSE06": 0.04}, {"member": "cell 1, Ga 50 (4 O)", "r²SCAN": -0.02, "LAK": -0.03, "HSE06": -0.01}, {"member": "cell 2, Ga 45 (4 O)", "r²SCAN": -0.03, "LAK": -0.05, "HSE06": -0.05}, {"member": "cell 2, Ga 49 (4 O)", "r²SCAN": 0.76, "LAK": 0.79, "HSE06": 0.78}, {"member": "cell 3, Ga 42 (4 O)", "r²SCAN": -0.04, "LAK": -0.05, "HSE06": -0.04}, {"member": "cell 3, Ga 56 (4 O)", "r²SCAN": 0.3, "LAK": 0.32, "HSE06": 0.31}, {"member": "cell 4, Ga 48 (4 O)", "r²SCAN": -0.21, "LAK": -0.21, "HSE06": -0.2}, {"member": "cell 4, Ga 56 (4 O)", "r²SCAN": -0.04, "LAK": -0.03, "HSE06": -0.04}, {"member": "cell 5, Ga 51 (5 O)", "r²SCAN": 0.1, "LAK": 0.11, "HSE06": 0.1}, {"member": "cell 5, Ga 57 (4 O)", "r²SCAN": 0.02, "LAK": 0.01, "HSE06": 0.02}, {"member": "cell 6, Ga 41 (4 O)", "r²SCAN": -0.22, "LAK": -0.24, "HSE06": -0.22}, {"member": "cell 6, Ga 52 (5 O)", "r²SCAN": -0.12, "LAK": -0.11, "HSE06": -0.12}, {"member": "cell 7, Ga 37 (4 O)", "r²SCAN": 0.14, "LAK": 0.14, "HSE06": 0.15}, {"member": "cell 7, Ga 51 (4 O)", "r²SCAN": 0.21, "LAK": 0.21, "HSE06": 0.21}, {"member": "cell 8, Ga 37 (4 O)", "r²SCAN": 0.0, "LAK": 0.0, "HSE06": 0.0}, {"member": "cell 8, Ga 53 (5 O)", "r²SCAN": -0.12, "LAK": -0.12, "HSE06": -0.12}], "agreement": {"margin": 0.05, "all methods": {"on_each_member's_sign": {"agree": 9, "disagree": 0, "too_close_to_tell": 7}, "on_each_pair's_order": {"agree": 99, "disagree": 0, "too_close_to_tell": 21}}, "LAK against r²SCAN": {"on_each_member's_sign": {"agree": 9, "disagree": 0, "too_close_to_tell": 7}, "on_each_pair's_order": {"agree": 100, "disagree": 0, "too_close_to_tell": 20}, "mean_difference": 0.00125, "mean_absolute_difference_as_percent_of_the_mean_size": 6.7, "mean_absolute_difference_in_changes_between_members_as_percent_of_their_mean_size": 6.4}, "HSE06 against r²SCAN": {"on_each_member's_sign": {"agree": 9, "disagree": 0, "too_close_to_tell": 7}, "on_each_pair's_order": {"agree": 100, "disagree": 0, "too_close_to_tell": 20}, "mean_difference": 0.00187, "mean_absolute_difference_as_percent_of_the_mean_size": 3.8, "mean_absolute_difference_in_changes_between_members_as_percent_of_their_mean_size": 3.9}}}, {"quantity": "the In 3d shift of an atom drawn at random, with the hole, in eV", "methods_and_checks": ["Plane-wave PAW DFT in VASP 6.6.1, with the potentials In_d, Ga_d_GW, Zn, O and H, at 450 eV, in a periodic amorphous cell of about 72 metal atoms, made self-consistent at the one k-point (¼, ¼, ¼). Each run begins with a rough one in PBEsol, which in a charged cell gives a BRMIX warning, as it starts from neutral atoms. Every run is a single point at a structure that r²SCAN relaxed in our DFT code, in a cell that a learned potential had quenched. r²SCAN and LAK are meta-GGAs, and HSE06 is a screened hybrid. A shift is a core electron's binding energy, as XPS sees it, less its element's mean in the perfect cell. An initial-state shift has no hole, and is that of the depth of r²SCAN's 1s level, for the metals too. A shift with the hole comes from the cost in total energy of taking an electron from one atom's O 1s, In 3d, Ga 2p or Zn 2p shell and out of the cell, while the valence electrons relax, without spin, and the atoms and the other core electrons are held. That cost less the 1s level's depth is set against its mean over eight O, or two atoms of that metal, drawn at random from the perfect cell, and the difference is added to the initial-state shift. So a cell's drawn atoms of one element have the same mean shift in every method, and the methods' agreement on the metals is partly by construction. The crystals were relaxed in r²SCAN in VASP, and then run likewise. In, Ga and Zn count as bonded to O within 2.65, 2.35 and 2.5 Å, and to H within 2.45, 2.2 and 2.25, and H to O within 1.3. An initial-state shift can have the wrong sign beside a defect: in our first 450 or so defects, r²SCAN's hole added 0.4 to 1.0 eV at a hydroxyl, and took 0.3 to 1.0 eV from a metal with trapped electrons, 0.2 ± 0.1 from a hydride's metal and 0.1 ± 0.2 from an O beside a vacancy. Beside a charged defect that was alone, with no free carriers, the shifts would be roughly 0.2 eV higher for each positive charge and lower for each negative one, which can be 100% of them, and that isn't added. The few drawn atoms leave the zero of the shifts with a hole unsure by about 0.04 eV, or 8% of a shift of 0.5 eV. In five defects' cells, a cutoff of 600 eV or four k-points moved r²SCAN's shifts by at most 0.01 eV, or 2% of their mean size. Between gases, such shifts were within about 5% of those of PySCF with all electrons, though each metal had only two or three gases. No larger cell was tried, and no second code has repeated a film. Against hydroxyls' measured O 1s shifts in eight crystalline hydroxides and oxyhydroxides, r²SCAN's were 14% (0.16 eV) off on average, mostly too small, which passes our bar of 25%. LAK's and HSE06's were 12% off. In amorphous InGaZnO₄, ZnGa₂O₄ and ZnAl₂O₄, seven separations of O 1s from a metal's line, less the same in that metal's own oxide, were 92% (0.23 eV) off in r²SCAN, which misses that bar, though the sources themselves scatter by 0.1 to 0.3 eV. The shifts of metal–metal bonds in GaSe and InSe had the right sign and were 33% too small, but are too few for a test. No shift at a vacancy or a hydride was checked."], "members": [{"member": "cell 1, In 17 (5 O)", "r²SCAN": 0.28, "LAK": 0.29, "HSE06": 0.3}, {"member": "cell 1, In 8 (5 O)", "r²SCAN": 0.1, "LAK": 0.09, "HSE06": 0.08}, {"member": "cell 2, In 29 (5 O)", "r²SCAN": -0.11, "LAK": -0.11, "HSE06": -0.11}, {"member": "cell 2, In 35 (5 O)", "r²SCAN": 0.26, "LAK": 0.27, "HSE06": 0.26}, {"member": "cell 3, In 16 (6 O)", "r²SCAN": 0.25, "LAK": 0.27, "HSE06": 0.26}, {"member": "cell 3, In 30 (6 O)", "r²SCAN": -0.51, "LAK": -0.53, "HSE06": -0.52}, {"member": "cell 4, In 15 (7 O)", "r²SCAN": 0.21, "LAK": 0.24, "HSE06": 0.21}, {"member": "cell 4, In 32 (6 O)", "r²SCAN": -0.14, "LAK": -0.17, "HSE06": -0.14}, {"member": "cell 5, In 1 (6 O)", "r²SCAN": 0.07, "LAK": 0.09, "HSE06": 0.07}, {"member": "cell 5, In 4 (6 O)", "r²SCAN": -0.1, "LAK": -0.12, "HSE06": -0.1}, {"member": "cell 6, In 12 (6 O)", "r²SCAN": -0.08, "LAK": -0.09, "HSE06": -0.1}, {"member": "cell 6, In 17 (5 O)", "r²SCAN": 0.21, "LAK": 0.22, "HSE06": 0.22}, {"member": "cell 7, In 20 (5 O)", "r²SCAN": 0.47, "LAK": 0.48, "HSE06": 0.49}, {"member": "cell 7, In 8 (6 O)", "r²SCAN": -0.23, "LAK": -0.24, "HSE06": -0.25}, {"member": "cell 8, In 20 (6 O)", "r²SCAN": 0.12, "LAK": 0.13, "HSE06": 0.12}, {"member": "cell 8, In 6 (5 O)", "r²SCAN": -0.05, "LAK": -0.07, "HSE06": -0.06}], "agreement": {"margin": 0.05, "all methods": {"on_each_member's_sign": {"agree": 15, "disagree": 0, "too_close_to_tell": 1}, "on_each_pair's_order": {"agree": 99, "disagree": 0, "too_close_to_tell": 21}}, "LAK against r²SCAN": {"on_each_member's_sign": {"agree": 15, "disagree": 0, "too_close_to_tell": 1}, "on_each_pair's_order": {"agree": 100, "disagree": 0, "too_close_to_tell": 20}, "mean_difference": 0.0, "mean_absolute_difference_as_percent_of_the_mean_size": 7.5, "mean_absolute_difference_in_changes_between_members_as_percent_of_their_mean_size": 7.4}, "HSE06 against r²SCAN": {"on_each_member's_sign": {"agree": 15, "disagree": 0, "too_close_to_tell": 1}, "on_each_pair's_order": {"agree": 100, "disagree": 0, "too_close_to_tell": 20}, "mean_difference": -0.00125, "mean_absolute_difference_as_percent_of_the_mean_size": 4.4, "mean_absolute_difference_in_changes_between_members_as_percent_of_their_mean_size": 5.1}}}, {"quantity": "the O 1s shift of an atom drawn at random, with the hole, in eV", "methods_and_checks": ["Plane-wave PAW DFT in VASP 6.6.1, with the potentials In_d, Ga_d_GW, Zn, O and H, at 450 eV, in a periodic amorphous cell of about 72 metal atoms, made self-consistent at the one k-point (¼, ¼, ¼). Each run begins with a rough one in PBEsol, which in a charged cell gives a BRMIX warning, as it starts from neutral atoms. Every run is a single point at a structure that r²SCAN relaxed in our DFT code, in a cell that a learned potential had quenched. r²SCAN and LAK are meta-GGAs, and HSE06 is a screened hybrid. A shift is a core electron's binding energy, as XPS sees it, less its element's mean in the perfect cell. An initial-state shift has no hole, and is that of the depth of r²SCAN's 1s level, for the metals too. A shift with the hole comes from the cost in total energy of taking an electron from one atom's O 1s, In 3d, Ga 2p or Zn 2p shell and out of the cell, while the valence electrons relax, without spin, and the atoms and the other core electrons are held. That cost less the 1s level's depth is set against its mean over eight O, or two atoms of that metal, drawn at random from the perfect cell, and the difference is added to the initial-state shift. So a cell's drawn atoms of one element have the same mean shift in every method, and the methods' agreement on the metals is partly by construction. The crystals were relaxed in r²SCAN in VASP, and then run likewise. In, Ga and Zn count as bonded to O within 2.65, 2.35 and 2.5 Å, and to H within 2.45, 2.2 and 2.25, and H to O within 1.3. An initial-state shift can have the wrong sign beside a defect: in our first 450 or so defects, r²SCAN's hole added 0.4 to 1.0 eV at a hydroxyl, and took 0.3 to 1.0 eV from a metal with trapped electrons, 0.2 ± 0.1 from a hydride's metal and 0.1 ± 0.2 from an O beside a vacancy. Beside a charged defect that was alone, with no free carriers, the shifts would be roughly 0.2 eV higher for each positive charge and lower for each negative one, which can be 100% of them, and that isn't added. The few drawn atoms leave the zero of the shifts with a hole unsure by about 0.04 eV, or 8% of a shift of 0.5 eV. In five defects' cells, a cutoff of 600 eV or four k-points moved r²SCAN's shifts by at most 0.01 eV, or 2% of their mean size. Between gases, such shifts were within about 5% of those of PySCF with all electrons, though each metal had only two or three gases. No larger cell was tried, and no second code has repeated a film. Against hydroxyls' measured O 1s shifts in eight crystalline hydroxides and oxyhydroxides, r²SCAN's were 14% (0.16 eV) off on average, mostly too small, which passes our bar of 25%. LAK's and HSE06's were 12% off. In amorphous InGaZnO₄, ZnGa₂O₄ and ZnAl₂O₄, seven separations of O 1s from a metal's line, less the same in that metal's own oxide, were 92% (0.23 eV) off in r²SCAN, which misses that bar, though the sources themselves scatter by 0.1 to 0.3 eV. The shifts of metal–metal bonds in GaSe and InSe had the right sign and were 33% too small, but are too few for a test. No shift at a vacancy or a hydride was checked."], "members": [{"member": "cell 1, O 105 (In2Ga)", "r²SCAN": 0.24, "LAK": 0.26, "HSE06": 0.23}, {"member": "cell 1, O 116 (In4)", "r²SCAN": -0.56, "LAK": -0.56, "HSE06": -0.57}, {"member": "cell 1, O 130 (In2Ga)", "r²SCAN": -0.14, "LAK": -0.14, "HSE06": -0.16}, {"member": "cell 1, O 167 (In2Ga)", "r²SCAN": 0.1, "LAK": 0.11, "HSE06": 0.1}, {"member": "cell 1, O 173 (In3Ga)", "r²SCAN": 0.15, "LAK": 0.15, "HSE06": 0.16}, {"member": "cell 1, O 77 (In3)", "r²SCAN": -0.43, "LAK": -0.45, "HSE06": -0.42}, {"member": "cell 1, O 93 (In3Ga)", "r²SCAN": -0.06, "LAK": -0.06, "HSE06": -0.06}, {"member": "cell 1, O 99 (In4)", "r²SCAN": -0.38, "LAK": -0.4, "HSE06": -0.37}, {"member": "cell 2, O 103 (InGaZn)", "r²SCAN": -0.75, "LAK": -0.76, "HSE06": -0.77}, {"member": "cell 2, O 114 (In2Zn)", "r²SCAN": -0.37, "LAK": -0.35, "HSE06": -0.37}, {"member": "cell 2, O 121 (In3Zn)", "r²SCAN": -0.03, "LAK": -0.03, "HSE06": -0.02}, {"member": "cell 2, O 127 (In2GaZn)", "r²SCAN": -0.52, "LAK": -0.52, "HSE06": -0.52}, {"member": "cell 2, O 128 (In2Zn)", "r²SCAN": 0.05, "LAK": 0.06, "HSE06": 0.08}, {"member": "cell 2, O 137 (In3Ga)", "r²SCAN": 0.13, "LAK": 0.11, "HSE06": 0.15}, {"member": "cell 2, O 155 (InGaZn)", "r²SCAN": -0.75, "LAK": -0.77, "HSE06": -0.8}, {"member": "cell 2, O 85 (In2Ga)", "r²SCAN": -0.31, "LAK": -0.29, "HSE06": -0.31}, {"member": "cell 3, O 108 (In2Ga2)", "r²SCAN": 0.05, "LAK": 0.07, "HSE06": 0.06}, {"member": "cell 3, O 112 (In2Ga)", "r²SCAN": -0.08, "LAK": -0.05, "HSE06": -0.08}, {"member": "cell 3, O 121 (InGa2)", "r²SCAN": -0.28, "LAK": -0.29, "HSE06": -0.28}, {"member": "cell 3, O 133 (In3Zn)", "r²SCAN": -0.5, "LAK": -0.52, "HSE06": -0.49}, {"member": "cell 3, O 148 (Ga3)", "r²SCAN": 0.4, "LAK": 0.41, "HSE06": 0.4}, {"member": "cell 3, O 170 (InZn3)", "r²SCAN": 0.29, "LAK": 0.25, "HSE06": 0.27}, {"member": "cell 3, O 74 (InGa2Zn)", "r²SCAN": 0.53, "LAK": 0.52, "HSE06": 0.54}, {"member": "cell 3, O 85 (InGa2)", "r²SCAN": -0.44, "LAK": -0.43, "HSE06": -0.45}, {"member": "cell 4, O 103 (In2Ga2)", "r²SCAN": 0.34, "LAK": 0.36, "HSE06": 0.35}, {"member": "cell 4, O 132 (In2Ga)", "r²SCAN": -0.15, "LAK": -0.14, "HSE06": -0.14}, {"member": "cell 4, O 148 (In4)", "r²SCAN": -0.31, "LAK": -0.31, "HSE06": -0.29}, {"member": "cell 4, O 156 (GaZn2)", "r²SCAN": -0.1, "LAK": -0.12, "HSE06": -0.13}, {"member": "cell 4, O 78 (InGa2Zn)", "r²SCAN": -0.02, "LAK": -0.03, "HSE06": -0.02}, {"member": "cell 4, O 79 (InGa3)", "r²SCAN": 0.66, "LAK": 0.67, "HSE06": 0.68}, {"member": "cell 4, O 80 (In2Ga)", "r²SCAN": -0.53, "LAK": -0.54, "HSE06": -0.55}, {"member": "cell 4, O 85 (In3Zn)", "r²SCAN": -0.37, "LAK": -0.37, "HSE06": -0.37}, {"member": "cell 5, O 113 (In3Ga)", "r²SCAN": -0.11, "LAK": -0.11, "HSE06": -0.1}, {"member": "cell 5, O 137 (In2Ga2)", "r²SCAN": 0.4, "LAK": 0.38, "HSE06": 0.42}, {"member": "cell 5, O 151 (In2Ga)", "r²SCAN": -0.09, "LAK": -0.08, "HSE06": -0.09}, {"member": "cell 5, O 160 (GaZn2)", "r²SCAN": 0.07, "LAK": 0.05, "HSE06": 0.02}, {"member": "cell 5, O 166 (In2Ga2)", "r²SCAN": 0.58, "LAK": 0.58, "HSE06": 0.6}, {"member": "cell 5, O 77 (In3Ga)", "r²SCAN": 0.06, "LAK": 0.06, "HSE06": 0.07}, {"member": "cell 5, O 80 (In3)", "r²SCAN": -0.69, "LAK": -0.69, "HSE06": -0.69}, {"member": "cell 5, O 87 (In2Ga)", "r²SCAN": -0.15, "LAK": -0.12, "HSE06": -0.16}, {"member": "cell 6, O 109 (In2Ga)", "r²SCAN": 0.18, "LAK": 0.19, "HSE06": 0.19}, {"member": "cell 6, O 132 (In4)", "r²SCAN": 0.09, "LAK": 0.09, "HSE06": 0.12}, {"member": "cell 6, O 139 (In3Ga)", "r²SCAN": -0.02, "LAK": -0.03, "HSE06": -0.01}, {"member": "cell 6, O 140 (In2Ga)", "r²SCAN": 0.01, "LAK": 0.04, "HSE06": 0.01}, {"member": "cell 6, O 149 (Ga2Zn2)", "r²SCAN": 0.06, "LAK": 0.04, "HSE06": 0.05}, {"member": "cell 6, O 162 (In3Zn)", "r²SCAN": 0.13, "LAK": 0.13, "HSE06": 0.15}, {"member": "cell 6, O 77 (Ga2Zn)", "r²SCAN": 0.18, "LAK": 0.2, "HSE06": 0.15}, {"member": "cell 6, O 92 (In2Zn)", "r²SCAN": -0.89, "LAK": -0.92, "HSE06": -0.93}, {"member": "cell 7, O 102 (In3Ga)", "r²SCAN": -0.17, "LAK": -0.18, "HSE06": -0.17}, {"member": "cell 7, O 110 (In2Ga)", "r²SCAN": -0.28, "LAK": -0.27, "HSE06": -0.29}, {"member": "cell 7, O 133 (In2Ga)", "r²SCAN": 0.12, "LAK": 0.15, "HSE06": 0.12}, {"member": "cell 7, O 138 (Ga2Zn2)", "r²SCAN": 0.09, "LAK": 0.05, "HSE06": 0.06}, {"member": "cell 7, O 147 (In3Zn)", "r²SCAN": 0.17, "LAK": 0.16, "HSE06": 0.17}, {"member": "cell 7, O 166 (In2GaZn)", "r²SCAN": 0.47, "LAK": 0.48, "HSE06": 0.49}, {"member": "cell 7, O 77 (In2Ga)", "r²SCAN": 0.15, "LAK": 0.14, "HSE06": 0.16}, {"member": "cell 7, O 97 (In2Ga2)", "r²SCAN": 0.08, "LAK": 0.08, "HSE06": 0.08}, {"member": "cell 8, O 108 (In2Ga)", "r²SCAN": 0.23, "LAK": 0.25, "HSE06": 0.25}, {"member": "cell 8, O 119 (In2GaZn)", "r²SCAN": 0.36, "LAK": 0.36, "HSE06": 0.36}, {"member": "cell 8, O 136 (In2Ga)", "r²SCAN": -0.46, "LAK": -0.47, "HSE06": -0.48}, {"member": "cell 8, O 145 (In2GaZn)", "r²SCAN": 0.58, "LAK": 0.58, "HSE06": 0.59}, {"member": "cell 8, O 154 (Ga2Zn)", "r²SCAN": 0.28, "LAK": 0.28, "HSE06": 0.25}, {"member": "cell 8, O 171 (In2Ga2)", "r²SCAN": 0.42, "LAK": 0.43, "HSE06": 0.44}, {"member": "cell 8, O 85 (In4)", "r²SCAN": -0.19, "LAK": -0.22, "HSE06": -0.18}, {"member": "cell 8, O 93 (InGa2)", "r²SCAN": -0.51, "LAK": -0.5, "HSE06": -0.53}], "agreement": {"margin": 0.05, "all methods": {"on_each_member's_sign": {"agree": 54, "disagree": 0, "too_close_to_tell": 10}, "on_each_pair's_order": {"agree": 1811, "disagree": 0, "too_close_to_tell": 205}}, "LAK against r²SCAN": {"on_each_member's_sign": {"agree": 54, "disagree": 0, "too_close_to_tell": 10}, "on_each_pair's_order": {"agree": 1827, "disagree": 0, "too_close_to_tell": 189}, "mean_difference": -0.000625, "mean_absolute_difference_as_percent_of_the_mean_size": 4.4, "mean_absolute_difference_in_changes_between_members_as_percent_of_their_mean_size": 4.5}, "HSE06 against r²SCAN": {"on_each_member's_sign": {"agree": 56, "disagree": 0, "too_close_to_tell": 8}, "on_each_pair's_order": {"agree": 1831, "disagree": 0, "too_close_to_tell": 185}, "mean_difference": -0.000625, "mean_absolute_difference_as_percent_of_the_mean_size": 4.6, "mean_absolute_difference_in_changes_between_members_as_percent_of_their_mean_size": 4.8}}}, {"quantity": "the Zn 2p shift of an atom drawn at random, with the hole, in eV", "methods_and_checks": ["Plane-wave PAW DFT in VASP 6.6.1, with the potentials In_d, Ga_d_GW, Zn, O and H, at 450 eV, in a periodic amorphous cell of about 72 metal atoms, made self-consistent at the one k-point (¼, ¼, ¼). Each run begins with a rough one in PBEsol, which in a charged cell gives a BRMIX warning, as it starts from neutral atoms. Every run is a single point at a structure that r²SCAN relaxed in our DFT code, in a cell that a learned potential had quenched. r²SCAN and LAK are meta-GGAs, and HSE06 is a screened hybrid. A shift is a core electron's binding energy, as XPS sees it, less its element's mean in the perfect cell. An initial-state shift has no hole, and is that of the depth of r²SCAN's 1s level, for the metals too. A shift with the hole comes from the cost in total energy of taking an electron from one atom's O 1s, In 3d, Ga 2p or Zn 2p shell and out of the cell, while the valence electrons relax, without spin, and the atoms and the other core electrons are held. That cost less the 1s level's depth is set against its mean over eight O, or two atoms of that metal, drawn at random from the perfect cell, and the difference is added to the initial-state shift. So a cell's drawn atoms of one element have the same mean shift in every method, and the methods' agreement on the metals is partly by construction. The crystals were relaxed in r²SCAN in VASP, and then run likewise. In, Ga and Zn count as bonded to O within 2.65, 2.35 and 2.5 Å, and to H within 2.45, 2.2 and 2.25, and H to O within 1.3. An initial-state shift can have the wrong sign beside a defect: in our first 450 or so defects, r²SCAN's hole added 0.4 to 1.0 eV at a hydroxyl, and took 0.3 to 1.0 eV from a metal with trapped electrons, 0.2 ± 0.1 from a hydride's metal and 0.1 ± 0.2 from an O beside a vacancy. Beside a charged defect that was alone, with no free carriers, the shifts would be roughly 0.2 eV higher for each positive charge and lower for each negative one, which can be 100% of them, and that isn't added. The few drawn atoms leave the zero of the shifts with a hole unsure by about 0.04 eV, or 8% of a shift of 0.5 eV. In five defects' cells, a cutoff of 600 eV or four k-points moved r²SCAN's shifts by at most 0.01 eV, or 2% of their mean size. Between gases, such shifts were within about 5% of those of PySCF with all electrons, though each metal had only two or three gases. No larger cell was tried, and no second code has repeated a film. Against hydroxyls' measured O 1s shifts in eight crystalline hydroxides and oxyhydroxides, r²SCAN's were 14% (0.16 eV) off on average, mostly too small, which passes our bar of 25%. LAK's and HSE06's were 12% off. In amorphous InGaZnO₄, ZnGa₂O₄ and ZnAl₂O₄, seven separations of O 1s from a metal's line, less the same in that metal's own oxide, were 92% (0.23 eV) off in r²SCAN, which misses that bar, though the sources themselves scatter by 0.1 to 0.3 eV. The shifts of metal–metal bonds in GaSe and InSe had the right sign and were 33% too small, but are too few for a test. No shift at a vacancy or a hydride was checked."], "members": [{"member": "cell 1, Zn 60 (5 O)", "r²SCAN": -0.1, "LAK": -0.1, "HSE06": -0.11}, {"member": "cell 1, Zn 71 (4 O)", "r²SCAN": 0.05, "LAK": 0.04, "HSE06": 0.06}, {"member": "cell 2, Zn 61 (4 O)", "r²SCAN": 0.23, "LAK": 0.25, "HSE06": 0.25}, {"member": "cell 2, Zn 68 (4 O)", "r²SCAN": -0.28, "LAK": -0.29, "HSE06": -0.29}, {"member": "cell 3, Zn 60 (4 O)", "r²SCAN": -0.1, "LAK": -0.12, "HSE06": -0.1}, {"member": "cell 3, Zn 71 (4 O)", "r²SCAN": 0.19, "LAK": 0.21, "HSE06": 0.19}, {"member": "cell 4, Zn 69 (5 O)", "r²SCAN": -0.03, "LAK": -0.02, "HSE06": -0.04}, {"member": "cell 4, Zn 71 (4 O)", "r²SCAN": 0.13, "LAK": 0.12, "HSE06": 0.15}, {"member": "cell 5, Zn 68 (6 O)", "r²SCAN": -0.04, "LAK": -0.01, "HSE06": -0.04}, {"member": "cell 5, Zn 70 (5 O)", "r²SCAN": -0.2, "LAK": -0.23, "HSE06": -0.2}, {"member": "cell 6, Zn 65 (5 O)", "r²SCAN": -0.11, "LAK": -0.1, "HSE06": -0.11}, {"member": "cell 6, Zn 69 (5 O)", "r²SCAN": -0.47, "LAK": -0.48, "HSE06": -0.47}, {"member": "cell 7, Zn 62 (4 O)", "r²SCAN": 0.32, "LAK": 0.31, "HSE06": 0.33}, {"member": "cell 7, Zn 71 (4 O)", "r²SCAN": 0.23, "LAK": 0.24, "HSE06": 0.22}, {"member": "cell 8, Zn 63 (5 O)", "r²SCAN": -0.12, "LAK": -0.13, "HSE06": -0.12}, {"member": "cell 8, Zn 66 (4 O)", "r²SCAN": 0.06, "LAK": 0.07, "HSE06": 0.06}], "agreement": {"margin": 0.05, "all methods": {"on_each_member's_sign": {"agree": 13, "disagree": 0, "too_close_to_tell": 3}, "on_each_pair's_order": {"agree": 106, "disagree": 0, "too_close_to_tell": 14}}, "LAK against r²SCAN": {"on_each_member's_sign": {"agree": 13, "disagree": 0, "too_close_to_tell": 3}, "on_each_pair's_order": {"agree": 107, "disagree": 0, "too_close_to_tell": 13}, "mean_difference": 0.0, "mean_absolute_difference_as_percent_of_the_mean_size": 8.3, "mean_absolute_difference_in_changes_between_members_as_percent_of_their_mean_size": 7.7}, "HSE06 against r²SCAN": {"on_each_member's_sign": {"agree": 13, "disagree": 0, "too_close_to_tell": 3}, "on_each_pair's_order": {"agree": 108, "disagree": 0, "too_close_to_tell": 12}, "mean_difference": 0.00125, "mean_absolute_difference_as_percent_of_the_mean_size": 3.8, "mean_absolute_difference_in_changes_between_members_as_percent_of_their_mean_size": 4.3}}}]}